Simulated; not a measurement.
{"formula": "La4PdAgAu2", "space_group": "R-3m", "property": "optical response and colour of a metal", "method": {"name": "r²SCAN", "program": "dft", "known_error": "In our tests on 21 metals, its reflectance near 633 nm missed the measured one by 4 percentage points in the median, but by 19 to 28 in copper, TiN and AuAl₂, and in an earlier test by 38 in VN."}, "notes": ["The spectrum is that of independent particles, without local fields or spin–orbit coupling. The free electrons' damping isn't calculated, but taken as 0.1 eV. The transitions between bands are smeared by 0.1 eV, and their lifetimes, which would smooth peaks and dips, are left out.", "A reflectance is a flat surface's at normal incidence, and the colour is that of its mirror reflection in daylight. They and ε are means over polarisations. The film is free-standing and has that mean ε, and the sunlight is AM1.5G. The sphere is far smaller than the wavelength, and a value for a range is a mean over photon energy. The dip is the lowest clear local minimum from 390 to 750 nm, and its place is only rough.", "r²SCAN puts the filled d bands of Au too high, so any transitions from them begin too low, in a true metal by some tenths of an eV. r²SCAN misplaces the f levels of La, so the transitions from or to them are unreliable.", "The lowest plasmon is taken as the first energy at which ε₁ rises through zero with an ε₂ under 2, or under 5 if that zero is sharp. The strongest peak of energy loss can lie far higher. Over 8 eV ε₁ often grazes zero, so the plasmon can be many eV wide, and another zero could have counted. Its energy hasn't been tested against measurement."], "structure": {"cell": {"a": 5.316, "c": 25.978}, "sites": [["La", "6c", 0, 0, 0.12], ["La", "6c", 0, 0, 0.3699], ["Pd", "3a", 0, 0, 0], ["Ag", "3b", 0, 0, 0.5], ["Au", "6c", 0, 0, 0.243]], "relaxed_in": "r²SCAN", "starting_structure": "a calculated one from the Alexandria database"}, "values": {"unscreened_plasma_energy_of_free_electrons_eV": 4.56, "least_unscreened_plasma_energy_over_polarisations_eV": 4.35, "polarisation_of_plasmon_and_onset": "none, as they are those of the mean ε", "lowest_plasmon_eV": 10.89, "interband_onset_eV": null, "reflectance_percent": {"450 nm": 43, "550 nm": 58, "633 nm": 51, "650 nm": 50}, "permittivity_at_633_nm": {"ε1": -1.6, "ε2": 15}, "dip_in_reflectance": {"wavelength_nm": 700, "reflectance_percent": 50}, "interband_ε2": {"0.5 eV": 56, "0.75 eV": 26, "1 eV": 19, "1.25 eV": 15, "1.5 eV": 13, "2 eV": 14, "3 eV": 7.7, "5 eV": 8.3}, "plasmonic_quality_−ε1/ε2_at_633_nm": 0.11, "colour_CIELAB": {"L*": 78, "a*": -6, "b*": 11, "C*": 12}, "sunlight_absorbed_by_an_opaque_piece_percent": 42, "daylight_through_a_10_nm_film_percent": 33, "width_of_hyperbolic_range_eV": 0.0, "absorption_of_a_small_sphere_in_water_um2_per_um3": {"400 to 700 nm": 25, "700 to 1350 nm": 8.5}, "mean_interband_ε2_from_800_to_2500_nm": 23}, "ground_state": {"method": "r²SCAN", "program": "dft", "energy_above_hull_meV_per_atom": 54, "magnetic_order": "none"}, "notes_on_the_results": {"notes": ["The free electrons' plasma energy is 4.56 eV (4.7 across c and 4.4 along c). The mean ε₁ first rises through zero at 3.21 eV, but with an ε₂ of 7.3 that is too damped to count as a plasmon. The lowest zero that is sharp, or has little loss, is the plasmon at 10.89 eV.", "Up to 8 eV, the mean ε₂ of the transitions between bands has a local peak of 8.7 at 4.6 eV. It is already over 1 at 0.3 eV, the lowest energy that is looked at, so no onset is given. A clear window, in which it stays under 1 just above the plasmon, is looked for only where the plasmon lies under 5 eV.", "At 633 nm, depending on the polarisation, it reflects 50% across c and 52% along c, a contrast of 2 points.", "The absorption of a small sphere of it in water has no strong, clear peak between 0.5 and 5 eV, but rises to 52 μm² per μm³ by 5 eV. The sphere's plasmon needs ε₁ near −3.5 and a small ε₂.", "From 3.12 eV to 3.27 eV, ε₁ is negative for one polarisation and positive for another, and that is the widest of several such stretches. But to count as hyperbolic it has to be larger in size than ε₂ in both, and no such range is 0.05 eV wide. Within that stretch it comes nearest at 3.17 eV, where ε is −0.30 + 7.5i across c and 0.27 + 7.0i along c."]}, "run_times": {"this_property": ["r²SCAN single point with independent-particle optics (8 atoms, 256 k-points, 173 bands, k·p interpolation between the k-points): 88 s on 4 vCPUs (AMD EPYC)."]}}